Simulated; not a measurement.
{"formula": "SiO2", "space_group": "P3_221", "property": "point defect", "of": {"defect": "interstitial As"}, "method": {"name": "HSE06 supercell at one k-point, with the atoms relaxed from where r²SCAN left them after a search in PBEsol, and corrected for its size", "program": "VASP 6.6.1, with our DFT code for the band gap and the permittivities, and pydefect 0.10.1 for the correction", "known_error": "This sort of defect wasn't checked systematically, but donors' levels deeper than 0.1 eV were 0.3 eV from measured ones on average, and anion vacancies' 0.5 eV; those tests had no relaxation in the hybrid. This method failed a later check on impurities of many sorts, though it would have passed without the cases in Ge. It missed 11 of 52 measured levels, and we allowed at most a fifth. With each missed one put at a band edge, it was off by 17% of the gap on average, and a guess of mid-gap by 24%. That leaves out 54 more, which it hadn't settled or hadn't been run for. Of the 33 in hosts other than Ge it missed 2, and was off by 9%, against that guess's 24%."}, "notes": ["Charges from +3 to −3 were calculated, in a supercell of 72 atoms whose images lie 9.8 Å apart. There, at one mean-value k-point, away from Γ, VASP relaxed 31 defect structures with PBEsol, and then, with r²SCAN, the best at each charge that the defect held. A relaxation stops, often at its first step in the second functional, once it is predicted to gain under 4 meV more in the first or 8 meV in the second, and that gain is counted. One that runs out of steps may have up to 50 meV left. The size correction (after Kumagai and Oba) uses a static permittivity of 4.4 to 4.6 by axis.", "Each charge's spin was chosen at a k-point that splits degenerate levels, and in PBEsol unless another came close there, so a higher one may be the true one. Only its likeliest places were calculated, so a lower one may have been missed. Only the nearest neighbours are listed, so longer bonds may be left out.", "The remaining notes are on the crystal's structure and ground state.", "The gap in r²SCAN is typically 20 to 30% too narrow, by our tests."], "caution": "Some of these results are doubtful; see the notes after them.", "structure": {"cell": {"a": 4.923, "c": 5.418}, "sites": [["Si", "3a", 0.4693, 0, "2/3"], ["O", "6c", 0.1448, 0.7315, 0.5483]], "relaxed_in": "r²SCAN", "starting_structure": "a measured one from the Crystallography Open Database"}, "values": {"stable_charges": null, "transition_levels": null}, "ground_state": {"method": "r²SCAN", "program": "our DFT code", "energy_above_hull_meV_per_atom": 0, "magnetic_order": "none"}, "notes_on_the_results": {"notes": ["The defect's levels aren't settled, since at a charge of −3 the whole cell rearranged. Started from the same rearrangement, the perfect supercell gains nothing that matters in PBEsol, so the rearrangement is the defect's own, and reaches too far for this cell. The study goes on without counting those runs of the defect, so none of the numbers below is settled.", "VASP then relaxed the perfect cell and eight of the defect's structures in HSE06, on the same lattice. The perfect cell's atoms moved by up to 0.02 Å, which gained 0.05 eV, and the defect's structures were given the same moves beforehand. The valence-band top is the perfect cell's highest level, moved by r²SCAN's step from its k-point to the true top. The gap of 7.81 eV is HSE06's by our DFT code on r²SCAN's structure, plus the 0.03 eV by which relaxing widened it at the cell's k-point.", "As the Fermi level rises through the gap, the defect's charge goes from +3 to +2, then +1, then 0, then −1, then −2, then −3. (+3/+2) lies 1.14 eV above the valence-band top and 6.67 eV below the conduction-band bottom. (+2/+1) lies 2.91 eV above the valence-band top and 4.90 eV below the conduction-band bottom. (+1/0) lies 4.25 eV above the valence-band top and 3.56 eV below the conduction-band bottom. (0/−1) lies 5.02 eV above the valence-band top and 2.79 eV below the conduction-band bottom. (−1/−2) lies 6.98 eV above the valence-band top and 0.82 eV below the conduction-band bottom. (−2/−3) lies 7.79 eV above the valence-band top and 0.02 eV below the conduction-band bottom.", "Counting from the valence-band top, the study from r²SCAN's energies, in HSE06's gap of 7.78 eV on r²SCAN's structure, has (+3/+2) at 1.17 eV; (+2/+1) at 2.94 eV; (+1/0) at 4.18 eV; (0/−1) at 5.03 eV; (−1/−2) at 6.88 eV.", "At a charge of −3, it has 4 Si at 2.36 to 2.53 Å and 5 O at 2.74 to 2.87 Å, and 2 O atoms have moved 0.9 to 1.0 Å away from it. At a charge of −2, with one unpaired electron and 83% of the atoms' spin on one As and one O, it has 2 Si at 2.21 to 2.24 Å and 1 O at 2.31 Å, and one O atom has moved 2.5 Å off its site. At a charge of −1, it has 1 O at 1.81 Å, and one O atom has moved 2.2 Å off its site. At a charge of 0, with one unpaired electron and 80% of the atoms' spin on one As, it has 2 O at 2.12 to 2.27 Å and 1 Si at 2.40 Å. At a charge of +1, it has 4 O at 2.04 to 2.49 Å, and one O atom has moved 0.8 Å away from it.", "The defect's own relaxation in HSE06 gained 0.05 eV at +3, 0.01 eV at +2, 0.02 eV at +1, 0.02 eV at 0, 0.02 eV at −1, 0.03 eV at −2 and 0.02 eV at −3.", "At a charge of 0 the defect can capture a hole from the valence-band top, which frees 4.25 eV. Its luminescence isn't settled, since its levels aren't, so these numbers are only for information. The atoms then move, by 6.3 amu^½ Å in mass-weighted distance, and give 2.04 eV to phonons, so the emission peaks at 2.21 eV. Of that relaxation, 0.42 eV is the correction for the cell's size, mostly for the ions' polarisation beyond it. The motion and its forces are only those within the cell. By the forces that set off that motion, the phonons' mean energy is 54 meV, and so the Huang–Rhys factor is 38. That makes the band 0.78 eV wide at half its height in the cold, and 0.88 eV at 300 K. The two states' parabolas cross 0.60 eV up, which is the classical barrier to capture without light. Any error in HSE06's gap passes into these energies.", "At a charge of +1, −1 and −3 at least one starting structure didn't settle, or rearranged the whole cell, and is left out. That near the conduction-band bottom, and at so high a charge, (−2/−3) may not lie in the gap at all, given the error of the correction for the cell's size. The search stops at a charge of +3, though the defect has more electrons to lose. So a level may be missing where the Fermi level is low.", "These further numbers aren't settled. Another state at a charge of −3 isn't counted, since the whole cell rearranged before the hybrid's own relaxation. If it is counted, then by HSE06's own states, at +3, +2, +1, 0, −1, −2 and −3, (−1/−3) lies 0.99 eV below the conduction-band bottom.", "No functional gave this defect settled charges or levels, so there are none to compare.", "Across a series of dopants between the atoms in this crystal, r²SCAN and HSE06 agree on the trend of the levels that both give as values. Among 7 dopants, 26 pairs of those levels have the same charges and lie at least 5% of the gap apart in some functional, and both put 26 of these pairs in the same order. That leaves out any level that one of them doesn't settle, on which they may agree less. On whether a dopant can turn positive, negative, both or neither anywhere in the gap, they agree for 8 of the 8 whose stable charges both give. DD-RSH-CAM has too few of those levels to be compared."]}, "run_times": {"this_property": ["Our DFT code, r²SCAN single point (9 atoms, 5×5×5 k-mesh): 3 s on 4 vCPUs (AMD EPYC).", "Our DFT code, HSE06 single point with band energies (9 atoms, 4×4×4 k-mesh, bands at 3 k-points): 11 s on 16 vCPUs (AMD EPYC).", "Our DFT code, r²SCAN single point with band energies (9 atoms, 180 k-points, bands at 4 k-points): 4 s on 4 vCPUs (AMD EPYC).", "Our DFT code, r²SCAN DFPT Γ-point phonons, permittivity and Born charges with their ground state (9 atoms, 5×5×5 k-mesh, further k-points of its own for the field's response): 11 s on 16 vCPUs (AMD EPYC).", "pydefect, finite-size charge corrections, 45 runs: 2 to 3 s each on 4 vCPUs (AMD EPYC), summing to 1.8 min.", "Its runs, timed or not, include those on the perfect crystal, and the semilocal search for the defect's structures."]}}